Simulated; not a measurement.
{"formula": "AsSO5", "space_group": "P-1", "property": "band gap", "method": {"name": "HSE06, without phonons or spin–orbit coupling, but for the values that name the coupling", "program": "dft", "known_error": "In our tests on 150 semiconductors to which it gave 1 to 4 eV, HSE06 missed the measured gap by 0.3 eV on average, and was up to about 1 eV too narrow in ionic ones."}, "notes": ["Coordinates of k are in the reciprocal axes of the conventional cell."], "structure": {"cell": {"a": 5.069, "b": 5.497, "c": 6.893, "alpha": 107.24, "beta": 105.12, "gamma": 99.22}, "sites": [["As", "1a", 0, 0, 0], ["As", "1b", 0, 0, 0.5], ["S", "2i", 0.342, 0.665, 0.2579], ["O", "2i", 0.0966, 0.942, 0.7317], ["O", "2i", 0.1154, 0.6791, 0.3611], ["O", "2i", 0.3164, 0.389, 0.1416], ["O", "2i", 0.3223, 0.8189, 0.1153], ["O", "2i", 0.3799, 0.227, 0.5622]], "relaxed_in": "r²SCAN", "starting_structure": "a calculated one from the Alexandria database"}, "values": {"band_gap_eV": 3.03, "gap_type": "direct", "valence_top_at": "zone-boundary point k = (0, 0.5, −0.5)", "conduction_bottom_at": "zone-boundary point k = (0, 0.5, −0.5)", "least_direct_gap_eV": 3.03, "band_gap_with_spin_orbit_eV": 3.02}, "ground_state": {"method": "r²SCAN", "program": "dft", "energy_above_hull_meV_per_atom": 99, "band_gap_eV": 2.18, "magnetic_order": "none"}, "notes_on_the_results": {"notes": ["The gap with spin–orbit coupling is HSE06's, less the 0.01 eV that the coupling takes from the gap in r²SCAN on this structure."]}, "run_times": {"this_property": ["HSE06 single point with band energies (14 atoms, 60 k-points, bands at 4 k-points): 18 s on 16 vCPUs (AMD EPYC).", "r²SCAN+SOC single point with band energies (14 atoms, 60 k-points, with a search for the band edges over many further k-points): 15 s on 16 vCPUs (AMD EPYC).", "Together these used 8.8 vCPU-minutes.", "Of these, the runs added for a study of the band edges with spin–orbit coupling (methods run: r²SCAN+SOC) used 4.0 vCPU-minutes.", "A calculation may also rest on runs that weren't added for it."]}}